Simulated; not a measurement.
{"formula": "Cr7Se8", "space_group": "C2/m", "property": "plasma frequency and Fermi velocity", "method": {"name": "r²SCAN", "program": "The DFT code and BoltzTraP2 26.3.1", "known_error": "In our tests on 28 metals, its plasma frequencies missed the measured ones by 13% in the median and were mostly too high, most of all in the magnets Fe and FeSn, at 1.7 and 2.6 times the measured."}, "notes": ["BoltzTraP2 interpolated the bands from 3978 irreducible k-points. The sums over the Fermi surface are at 300 K, without spin–orbit coupling. The plasma frequency is Drude's, unscreened. All electrons are taken to have one mean free path λ, which isn't calculated. Correlations that make electrons heavier are left out.", "These are the figures of the magnetic order that is given, and can change much with that order.", "The remaining notes are on the crystal's structure and ground state.", "Without a U, r²SCAN can turn an insulating sulfide or selenide with moments into a metal, as r²SCAN did GaV₄S₈ in our tests, though most such metals had no gap in HSE06 either.", "r²SCAN can give a metal moments that are too large, or that the real one lacks, and can choose the wrong order.", "r²SCAN's large moments on Cr made several metals' volumes over 5% too large in our tests.", "r²SCAN puts the magnetic metals Cr, Fe and Co too low in energy beside many of their compounds, so this crystal's energy above the hull may be too high."], "caution": "The crystal's structure or ground state is in some doubt; see the notes after the results.", "values": {"plasma_frequency_eV": 1.84, "rms_fermi_velocity_1e5_m_per_s": 2.63, "resistivity_times_mean_free_path_1e-16_ohm_m2": 42.8, "lowest_plasma_frequency_eV": 1.62, "highest_plasma_frequency_eV": 2.13, "resistivity_times_mean_free_path_along_best_axis_1e-16_ohm_m2": 32.9, "resistivity_times_mean_free_path_along_worst_axis_1e-16_ohm_m2": 52.1, "spin_polarisation_of_current_percent": 100}, "structure": {"cell": {"a": 12.222, "b": 7.474, "c": 8.829, "beta": 133.06}, "sites": [["Cr", "2a", 0, 0, 0], ["Cr", "4f", 0.25, 0.25, 0.5], ["Cr", "4h", 0, 0.2678, 0.5], ["Cr", "4i", 0.2647, 0, 0.0073], ["Se", "4i", 0.0349, 0, 0.3317], ["Se", "4i", 0.4522, 0, 0.6666], ["Se", "8j", 0.2162, 0.2428, 0.1693]], "relaxed_in": "r²SCAN", "starting_structure": "a measured one from the Crystallography Open Database"}, "ground_state": {"method": "r²SCAN", "program": "dft", "energy_above_hull_meV_per_atom": 9, "magnetic_order": "ferromagnetic"}, "notes_on_the_results": {"notes": ["The plasma frequency is 2.13 eV at 5° from a, 1.73 at 5° from the normal to the ab plane and 1.62 along b, with a root mean square of 1.84.", "The resistivity times λ is 32.9 × 10⁻¹⁶ Ω m² at 5° from a, 48.6 along b and 52.1 at 5° from the normal to the ab plane, with a harmonic mean of 42.8.", "The mean plasma frequency is 1.84 eV for the majority spin and 0.00 eV for the minority spin, which add in squares. In these sums the two spins have 0.37 and 0.00 states per eV and atom. With one relaxation time, the current's spin polarisation is 100%, in favour of the majority spin.", "The remaining notes are on the crystal's structure and ground state.", "Its volume ends 5% larger than in the measured structure from which it began, which is beyond the usual error."]}, "run_times": {"this_property": ["r²SCAN single point with band energies, 23 runs (15 atoms, 7×7×7 k-mesh, spin-polarised): from 47 s (bands at 78 k-points) to 90 s (bands at 320 k-points) on 16 vCPUs (AMD EPYC), summing to 28 min.", "BoltzTraP2, band interpolation and Boltzmann transport, 4 runs (15 atoms, 10 bands): from 4 s (78 irreducible k-points) to 10 s (1,459 irreducible k-points) on 4 vCPUs (Intel Xeon), summing to 22 s.", "BoltzTraP2, band interpolation and Boltzmann transport (15 atoms, 10 bands, 3,978 irreducible k-points): 45 s on 32 vCPUs (AMD EPYC).", "Together these used 7.8 vCPU-hours."]}}